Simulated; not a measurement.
{"formula": "PbMgMnBr6", "space_group": "P-31c", "property": "magnetic ground state among collinear orders", "method": {"name": "r²SCAN+U+rVV10 (U = 1.7 eV on Mn)", "program": "dft", "known_error": "On oxides and halides with a U in our tests, it told rightly whether a magnet has a net moment or is an antiferromagnet in 158 of 184, missed measured ordered moments by 0.3 μB on average, and gave an order to 10 of 11 that really have none. Its competing phases and elements may have used any of our builds. Put on one zero, their energies agreed within 0.13 meV per atom in nine of ten, but about one magnetic run in fifty ended in another state."}, "notes": ["The moments are spins alone, and a site's is that within a sphere whose radius is about 0.4 of its atom's shortest bond.", "The values with spin–orbit coupling rest on a further run, with no atom moved and the spins started along c. All the others leave it out.", "In our tests on five chlorides and bromides, the gap in r²SCAN with a U was up to 1.5 eV too narrow.", "With spin–orbit coupling a gap in r²SCAN+U+rVV10 is usually too narrow, so it needn't be nearer the real one than the gap without."], "caution": "Some of these results are doubtful; see the notes after them.", "structure": {"cell": {"a": 6.882, "c": 12.926}, "sites": [["Pb", "2b", 0, 0, 0], ["Mg", "2c", "1/3", "2/3", 0.25], ["Mn", "2d", "2/3", "1/3", 0.25], ["Br", "12i", -0.0019, 0.3619, 0.6322]], "relaxed_in": "r²SCAN+U+rVV10 (U = 1.7 eV on Mn)", "starting_structure": "a calculated one from the Alexandria database"}, "values": {"magnetic_order": "antiferromagnetic", "kind_of_order_is_decided_in_this_method": true, "net_moment_μB_per_formula_unit": 0.0, "site_moments_μB": {"Mn": [4.55, -4.55]}, "with_spin_orbit": {"sizes_of_spin_moments_μB": {"Mn": 4.55}}, "without_it_on_the_same_k_points": {"sizes_of_spin_moments_μB": {"Mn": 4.55}}, "list_of_orders": [{"order": "spins opposed in 2/3 of the Mn–Mn pairs at 6.88 Å and 1/3 at 7.59 Å", "energy_meV_per_magnetic_atom": -0.9}, {"order": "the ground state's order (spins opposed in none of the Mn–Mn pairs at 6.88 Å and all at 7.59 Å)", "energy_meV_per_magnetic_atom": -0.8}, {"order": "spins opposed in 2/3 of the Mn–Mn pairs at 6.88 Å and half at 7.59 Å", "energy_meV_per_magnetic_atom": -0.6}, {"order": "spins opposed in none of the Mn–Mn pairs at 6.88 Å and half at 7.59 Å", "energy_meV_per_magnetic_atom": -0.4}, {"order": "parallel spins", "energy_meV_per_magnetic_atom": 0}]}, "ground_state": {"method": "r²SCAN+U+rVV10", "program": "dft", "energy_above_hull_meV_per_atom": 33}, "notes_on_the_results": {"notes": ["By their coarse meshes of k-points, the list's energies can be several meV off.", "The lowest orders that were compared lie within 1 meV per magnetic atom of each other, so in this method the crystal would order only below about 10 K, if at all, unless other pairs of spins couple more strongly.", "Spins are parallel out to 6.88 Å, and opposed in all of the Mn–Mn pairs at 7.59 Å and in all at 10.24 Å. The spins form alternating (001) layers, 6.5 Å apart. With its spins parallel, the net moment is 5.00 μB per formula unit, which counts the spin outside the spheres too.", "This is the lowest state found from six collinear starts. The list's distances and energies, per Mn, are from rougher runs with fewer k-points, on the structure relaxed from parallel spins. With the full k-points, and relaxed only where that promised a gain, this state lies 0.8 meV per Mn below parallel spins. Relaxing this order promised next to no gain, so its structure is the one to which the parallel start relaxed. The list leaves out further states, from −0.3 up."]}}